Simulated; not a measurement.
{"formula": "Mg3IrAg2", "space_group": "Cmmm", "property": "Bader charges", "method": {"name": "r²SCAN, with Bader's analysis of the density", "program": "our DFT code", "known_error": "In our tests on over 100 crystals, our DFT code's and VASP's mean charges of an element differed by 0.01 e in the median, and by about 0.3 e at most, in perchlorates, where our DFT code's match a calculation with all the electrons."}, "notes": ["Sites are numbered by element in the order of the structure's list, and are given only where an element's atoms differ by 0.05 e or more.", "A Bader charge is not an oxidation state: in a salt it's usually smaller, and in an alloy it also counts how the atoms share the space.", "Our own script averages the atoms' charges, and gives any maximum of the density on a bond between two like atoms of a non-metal or metalloid to those atoms.", "Electrons between the atoms, as in an electride, count as an atom's unless the density has a maximum there.", "The values leave out spin–orbit coupling."], "values": {"mean_charges_e": {"Mg": 1.58, "Ir": -2.39, "Ag": -1.18}, "charges_of_unlike_sites_e": {"Ag1": -1.13, "Ag2": -1.26, "Ag3": -1.17}, "mean_basin_volumes_Å3": {"Mg": 5.7, "Ir": 31.0, "Ag": 26.3}}, "structure": {"cell": {"a": 4.469, "b": 13.427, "c": 6.713}, "sites": [["Mg", "4k", 0, 0, 0.2356], ["Mg", "8n", 0, 0.3276, 0.2292], ["Ir", "4i", 0, 0.1634, 0], ["Ag", "2b", 0.5, 0, 0], ["Ag", "2c", 0.5, 0, 0.5], ["Ag", "4j", 0, 0.1638, 0.5]], "relaxed_in": "r²SCAN", "starting_structure": "a calculated one from the Alexandria database"}, "ground_state": {"method": "r²SCAN", "program": "our DFT code", "energy_above_hull_meV_per_atom": 14, "magnetic_order": "none"}, "run_times": {"this_property": ["Our DFT code, r²SCAN single point with Bader charges (12 atoms, 432 k-points): 40 s on 4 vCPUs (AMD EPYC)."]}}